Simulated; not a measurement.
{"formula": "Cu3VS4", "space_group": "P-43m", "property": "relaxed structure and ground state", "method": {"name": "PBEsol", "program": "VASP 6.6.1", "in_general": "The crystal is relaxed with density functional theory in VASP, a plane-wave PAW code, using PBEsol, a GGA functional, with spin. DFT starts from a learned potential's guess (PET-MAD or PET-OMat) where that lies near the starting structure, and from the starting structure too where the guess goes far. A few collinear magnetic orders are tried wherever a moment survives, and the relaxation keeps the starting symmetry unless such an order lowers it. All this is at 0 K, for perfectly ordered crystals, without zero-point energy, spin–orbit coupling, a Hubbard U or long-range dispersion forces. VASP gives the energies, forces and stresses, and our own optimiser moves the atoms and the cell, with the stress corrected for the finite cutoff."}, "values": {"volume_Å3_per_atom": 18.85, "density_g_per_cm3": 4.07, "formation_energy_eV_per_atom": -0.625, "band_gap_eV": 1.05, "least_direct_gap_eV": 1.41, "magnetic_order": "none"}, "structure": {"cell": {"a": 5.322}, "sites": [["Cu", "3c", 0, 0.5, 0.5], ["V", "1b", 0.5, 0.5, 0.5], ["S", "4e", 0.2611, 0.2611, 0.2611]], "relaxed_in": "PBEsol", "starting_structure": "a measured one from the Crystallography Open Database", "before_relaxation": {"space_group": "P-43m", "cell": {"a": 5.391}, "sites": [["Cu", "3c", 0, 0.5, 0.5], ["V", "1b", 0.5, 0.5, 0.5], ["S", "4e", 0.2628, 0.2628, 0.2628]]}}, "measured": ["Measured at an unlisted temperature: a = 5.391 Å (Trojer, American Mineralogist 51, 890, 1966; COD 9000142). The relaxed volume is 3.8% smaller. In the measured cell, the relaxed fractional coordinates put every atom within 0.02 Å of its measured place."], "notes_on_the_results": {"notes": ["Relaxed Cu₃VS₄: space group P-43m, 8 atoms in the primitive cell, 18.85 Å³ per atom, 4.07 g/cm³", "Neighbours: Cu has 4 S at 2.27 Å and 2 V at 2.66 Å [CuS₄ tetrahedron, angles 105 to 112°]. V has 4 S at 2.20 Å and 6 Cu at 2.66 Å [VS₄ tetrahedron]. S has 1 V at 2.20 Å and 3 Cu at 2.27 Å. The shortest Cu–Cu distance is 3.76 Å.", "Formation energy: −0.625 eV per atom, from fcc Cu (space group Fm-3m), bcc V (space group Im-3m) and orthorhombic S₈ (space group Fddd).", "Magnetism: no moments survive from a start with parallel spins.", "Band gap (PBEsol): 1.05 eV, indirect, from R to X. The least direct gap is 1.41 eV, at a point near k = (0.5, 0.5, 0.2). Here k is in the reciprocal axes of the conventional cell."]}, "run_times": {"this_calculation": ["VASP, PBEsol single point, 2 runs (8 atoms): 17 s (32 k-points, spin-polarised, light settings) and 22 s (128 k-points) on 16 vCPUs (Intel Xeon).", "The learned potential PET-OMat, finite-difference Hessian to precondition DFT's relaxation (8 atoms): 14 s on 4 vCPUs (AMD EPYC).", "VASP, PBEsol relaxation (8 atoms, 32 k-points, 3 steps): 38 s on 16 vCPUs (AMD EPYC).", "VASP, PBEsol single point with band energies (8 atoms, 54 k-points, bands at 70 k-points): 51 s on 16 vCPUs (AMD EPYC).", "Together these used 35 vCPU-minutes."]}}